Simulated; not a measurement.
{"formula": "V6CoSn", "space_group": "Pm-3", "property": "a calculation that gave no result", "of": {"calculation": "the spins' linear response", "settings": {"transition": "Néel", "functional": "r2SCAN"}}, "method": {"name": "the spins' linear response, for the crystal as relaxed in r²SCAN", "program": "dft"}, "notes": ["The remaining notes are on the crystal's structure and ground state.", "r²SCAN puts the magnetic metals Cr, Fe and Co too low in energy beside many of their compounds, so one that has been made can seem unstable, most of all where that element is among its competing phases.", "r²SCAN can give a metal moments that are too large, or that the real one lacks, and can choose the wrong order."], "caution": "The crystal's structure or ground state is in some doubt; see the notes after the results.", "structure": {"cell": {"a": 4.796}, "sites": [["V", "6f", 0.2343, 0, 0.5], ["Co", "1a", 0, 0, 0], ["Sn", "1b", 0.5, 0.5, 0.5]], "relaxed_in": "r²SCAN", "starting_structure": "a calculated one from the Open Quantum Materials Database"}, "ground_state": {"method": "r²SCAN", "program": "dft", "energy_above_hull_meV_per_atom": 110, "magnetic_order": "antiferromagnetic"}, "notes_on_the_results": {"notes": ["The calculation in r²SCAN gave no ordering temperature. The response didn't end in the time that it was given, so there are no values.", "The remaining notes are on the crystal's structure and ground state.", "In its magnetic order, a distortion strains the crystal by up to 0.5% and shifts atoms by up to 0.01 Å, which is averaged out in the structure that is given."]}, "run_times": {"this_calculation": ["r²SCAN single point (16 atoms, 64 k-points, spin-polarised, light settings): 36 s on 4 vCPUs (Intel Xeon).", "r²SCAN single point with exchange couplings, unfinished (16 atoms, 432 k-points, spin-polarised): 5.0 h on 16 vCPUs (Intel Xeon).", "Together these used 80 vCPU-hours."]}}